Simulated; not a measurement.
{"formula": "Ca2IrZn6", "space_group": "P-3m1", "property": "optical response and colour of a metal", "method": {"name": "r²SCAN", "program": "dft", "known_error": "In our tests on 21 metals, its reflectance near 633 nm missed the measured one by 4 percentage points in the median, but by 19 to 28 in copper, TiN and AuAl₂, and in an earlier test by 38 in VN."}, "notes": ["The spectrum is that of independent particles, without local fields or spin–orbit coupling. The free electrons' damping isn't calculated, but taken as 0.1 eV. The transitions between bands are smeared by 0.1 eV, and their lifetimes, which would smooth peaks and dips, are left out.", "A reflectance is a flat surface's at normal incidence, and the colour is that of its mirror reflection in daylight. They and ε are means over polarisations. The film is free-standing and has that mean ε, and the sunlight is AM1.5G. The sphere is far smaller than the wavelength, and a value for a range is a mean over photon energy.", "The lowest plasmon is taken as the first energy at which ε₁ rises through zero with an ε₂ under 2, or under 5 if that zero is sharp. The strongest peak of energy loss can lie far higher. Over 8 eV ε₁ often grazes zero, so the plasmon can be many eV wide, and another zero could have counted. Its energy hasn't been tested against measurement."], "values": {"unscreened_plasma_energy_of_free_electrons_eV": 4.57, "least_unscreened_plasma_energy_over_polarisations_eV": 4.43, "polarisation_of_plasmon_and_onset": "none, as they are those of the mean ε", "lowest_plasmon_eV": 12.06, "interband_onset_eV": null, "reflectance_percent": {"450 nm": 60, "550 nm": 64, "633 nm": 65, "650 nm": 65}, "permittivity_at_633_nm": {"ε1": -10, "ε2": 19}, "interband_ε2": {"0.5 eV": 96, "0.75 eV": 67, "1 eV": 43, "1.25 eV": 33, "1.5 eV": 28, "2 eV": 18, "3 eV": 11, "5 eV": 3.7}, "plasmonic_quality_−ε1/ε2_at_633_nm": 0.53, "colour_CIELAB": {"L*": 84, "a*": 0, "b*": 4, "C*": 4}, "sunlight_absorbed_by_an_opaque_piece_percent": 32, "daylight_through_a_10_nm_film_percent": 25, "width_of_hyperbolic_range_eV": 0.0, "absorption_of_a_small_sphere_in_water_um2_per_um3": {"400 to 700 nm": 17, "700 to 1350 nm": 4.2}, "mean_interband_ε2_from_800_to_2500_nm": 49}, "structure": {"cell": {"a": 5.593, "c": 5.892}, "sites": [["Ca", "2d", "1/3", "2/3", 0.1368], ["Ir", "1a", 0, 0, 0], ["Zn", "6i", 0.1739, 0.8261, 0.6689]], "relaxed_in": "r²SCAN", "starting_structure": "a calculated one from the Alexandria database"}, "ground_state": {"method": "r²SCAN", "program": "dft", "energy_above_hull_meV_per_atom": 22, "magnetic_order": "none"}, "notes_on_the_results": {"notes": ["The free electrons' plasma energy is 4.57 eV (4.4 across c and 4.8 along c). With the transitions between bands, the lowest plasmon lies at 12.06 eV, where the mean ε₁ rises through zero and ε₂, with the free electrons' part, is 0.94.", "The mean ε₂ of the transitions between bands is already over 1 at 0.3 eV, the lowest energy that is looked at, so no onset is given. A clear window, in which it stays under 1 just above the plasmon, is looked for only where the plasmon lies under 5 eV.", "At 633 nm, by axis, ε is −5.7 + 20i across c and −19 + 16i along c. Depending on the polarisation, it reflects 60% across c and 76% along c, a contrast of 16 points.", "The absorption of a small sphere of it in water has no strong, clear peak between 0.5 and 5 eV, but rises to 141 μm² per μm³ by 5 eV. The sphere's plasmon needs ε₁ near −3.5 and a small ε₂."]}, "run_times": {"this_property": ["r²SCAN single point with independent-particle optics (9 atoms, 486 k-points, 121 bands, k·p interpolation between the k-points): 1.8 min on 4 vCPUs (AMD EPYC)."]}}